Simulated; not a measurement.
{"film": "amorphous Ga₂O₃", "guest": "Zn", "method": "Plane-wave PAW DFT in our DFT code, at Γ, in fixed periodic cells with one added atom of the guest. Many starts were proposed by a learned potential, and r²SCAN found every structure here, with a cutoff of 330 eV, coarse grids and a held total spin. Energies are single points at those structures, with a free spin and the program's search for lower electronic states, in r²SCAN, r²SCAN+rVV10 and PBEsol at 570 eV, and in HSE06 and DD-PBE0 at 510 eV. (The cutoffs are smooth, and the program's warnings quote their upper ends, 10% higher.) Another method may prefer another site, spin or path than r²SCAN's. DD-PBE0 is PBE0 with 1/ε∞ of exact exchange, here 0.29. A full shell with a wide gap was tested for a magnetic state only in r²SCAN. There is no spin–orbit coupling, and no thermal or zero-point term. A cell's highest filled and lowest empty Kohn–Sham levels are given where they lie at the guest, shifted for its images, which can put them outside the gap.", "cells": "The film is modelled by 6 periodic cells, with no surface, which were chosen from 8 for a low energy and a wide gap. First the learned potential PET-MAD-S 1.6 quenched them from the melt at a median rate of about 50 K/ps, with springs to keep hot anions from pairing. r²SCAN, in an earlier build of our DFT code, then aged each by keeping whichever of over 100 local disturbances lowered it, and r²SCAN+rVV10 relaxed it to zero stress. This record uses 2 of them.", "check_against_measurements": "We found no measured energy of solution or charge level to check these against. Ten ions' bonds in silica, two silicate glasses and As₂Se₃ were a mean of 3.7% from those in X-ray absorption, and mostly too long, which missed our mark of 3%. The measured ions have compensating charges nearby, which these lack, and six are in a glass of another composition.", "known_errors": "Cells scatter by a median 0.14 eV, and in 10 trials another seed's first search moved the stablest energy by a mean of 0.15 eV (each about 6% of a typical one), and at worst by 0.65 eV. In cells four times as large, 9 energies at charge +1 moved by a mean of 0.02 eV (about 1%), 16 at +2 by 0.10 eV (2%), and 10 at higher charges by 0.25 eV (5%), and at worst by 0.53 eV. About a tenth of charged sites have a potential that is centred away from the guest, and can be further off. VASP's r²SCAN, at the same structures, differed from 21 energies of solution by a mean of 0.04 eV (1.5%). A search twice as hard found a site over 0.1 eV lower for 16 of 81 charges, and ended that much higher for 3. Real films have rarer and deeper sites, and other defects, than a few small cells do, and their density may differ.", "film_alone": {"atoms_in_a_cell": {"Ga": 42, "O": 63}, "density_g_per_cm3": 5.33, "r²SCAN_permittivity_at_Γ_as_a_median_of_three_cells": {"static": 11.27, "optical": 3.47}, "gap_at_Γ_eV": {"r²SCAN": 2.6, "r²SCAN+rVV10": 2.55, "PBEsol": 1.95, "HSE06": 3.78, "DD-PBE0": 4.93}}, "definitions": "An energy of solution is that of moving one atom from its own crystal (hcp Zn, relaxed in each semilocal method on a dense mesh), or from the vacuum, to the lowest site found in a cell. Any electrons go to or from the middle of that method's gap. A real contact sets another Fermi level, and each eV higher adds the charge × 1 eV, so a negative energy needn't mean that the metal dissolves. A charge is the whole cell's, and needn't be the guest's oxidation state. Its images are corrected by Kumagai and Oba's scheme. Charges from 0 to +2 were tried. A learned potential relaxed over 100 starts in a cell, in its voids and its bonds, and at each charge r²SCAN relaxed the lowest few and some others. In cell 1 r²SCAN also started from low sites found there for Ag, Cu and Ca. In cell 2 r²SCAN also started from low sites found there for Rh, Ni and Mg. The guest replaces no atom, so a slow reaction with the film could end lower. A charge has values only if r²SCAN leaves no loose electron, hole or spin in the film in at least half of the cells, though the film's own bonds may take up or give a pair of electrons. A level under 0 or over the gap lies in a band. Two of the film's atoms count as bonded up to 0.33 Å over their covalent radii's sum, unless both are Si, Ge, B or P and they share two or more N, O or C neighbours. A bond is listed as broken or made only if their distance also changes by over 0.5 Å, and a metal's contacts with metals, Si or Ge aren't listed.", "stablest_charge_at_mid-gap": {"r²SCAN": "+2", "r²SCAN+rVV10": "+2", "PBEsol": "+2", "HSE06": "+2", "DD-PBE0": "+2"}, "methods_agree_on": {"the_sign_from_its_crystal": true, "the_sign_from_the_free_atom": true}, "charges_with_no_value": {"0": "In r²SCAN an electron lies in the film, away from the guest, in most or all of the cells.", "+1": "In r²SCAN an electron lies in the film, away from the guest, in most or all of the cells."}, "run_times": ["the guest's starting places, by geometry alone, 2 runs: 11 to 26 s each on 4 vCPUs (Intel Xeon).", "relaxations with a learned potential, and not DFT, 12 runs (106 atoms): 5 to 19 s each on one shared H100.", "relaxations at each charge, in r²SCAN at the searches' cutoff, in our DFT code, 2 runs (106 atoms): 490 to 830 s each on 8 vCPUs (AMD EPYC 9755).", "relaxations at each charge, in r²SCAN at the searches' cutoff, in our DFT code, 3 runs (106 atoms): 4 to 208 s each on 4 vCPUs (AMD EPYC 9755, Intel Xeon).", "single points in r²SCAN, then r²SCAN+rVV10, then PBEsol, with the search for lower states, in our DFT code, 4 runs (105 to 106 atoms): 54 to 210 s each on 8 vCPUs (AMD EPYC).", "single points in HSE06, then DD-PBE0, with the search for lower states, in our DFT code, 2 runs (105 atoms): 13 s each on one H200.", "relaxations of the film with the guest taken out, in r²SCAN at the searches' cutoff, in our DFT code, 2 runs (105 atoms): 60 to 139 s each on 4 vCPUs (AMD EPYC 9755, Intel Xeon).", "single points in r²SCAN, with the search for lower states, in our DFT code, 2 runs (105 atoms): 44 to 54 s each on 8 vCPUs (AMD EPYC, AMD EPYC 9755).", "single points in HSE06, then DD-PBE0, with the search for lower states, in our DFT code, 2 runs (106 atoms): 14 s each on one H100.", "the free atom in r²SCAN, in our DFT code (1 atoms): 19 s on 8 vCPUs (AMD EPYC).", "the free atom in r²SCAN+rVV10, in our DFT code (1 atoms): 18 s on 8 vCPUs (AMD EPYC).", "the free atom in PBEsol, in our DFT code (1 atoms): 8 s on 8 vCPUs (AMD EPYC).", "the free atom in HSE06, in our DFT code (1 atoms): 29 s on 8 vCPUs (AMD EPYC).", "the free atom in DD-PBE0, in our DFT code (1 atoms): 66 s on 8 vCPUs (Intel Xeon).", "the guest's own crystal, relaxed in r²SCAN, in our DFT code (2 atoms): 11 s on 8 vCPUs (AMD EPYC).", "the guest's own crystal, relaxed in r²SCAN+rVV10, in our DFT code (2 atoms): 12 s on 8 vCPUs (AMD EPYC).", "the guest's own crystal, relaxed in PBEsol, in our DFT code (2 atoms): 8 s on 8 vCPUs (AMD EPYC)."]}